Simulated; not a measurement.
{"formula": "ScZr", "space_group": "Pnma", "property": "plasma frequency and Fermi velocity", "method": {"name": "r²SCAN", "program": "The DFT code and BoltzTraP2 26.3.1", "known_error": "In our tests on 28 metals, its plasma frequencies missed the measured ones by 13% in the median and were mostly too high, most of all in the magnets Fe and FeSn, at 1.7 and 2.6 times the measured."}, "notes": ["BoltzTraP2 interpolated the bands from 3276 irreducible k-points. The sums over the Fermi surface are at 300 K, without spin–orbit coupling. The plasma frequency is Drude's, unscreened. All electrons are taken to have one mean free path λ, which isn't calculated. Correlations that make electrons heavier are left out."], "values": {"plasma_frequency_eV": 2.69, "rms_fermi_velocity_1e5_m_per_s": 2.51, "resistivity_times_mean_free_path_1e-16_ohm_m2": 18.9, "lowest_plasma_frequency_eV": 2.13, "highest_plasma_frequency_eV": 3.23, "resistivity_times_mean_free_path_along_best_axis_1e-16_ohm_m2": 13.8, "resistivity_times_mean_free_path_along_worst_axis_1e-16_ohm_m2": 26.5}, "structure": {"cell": {"a": 5.688, "b": 5.126, "c": 6.546}, "sites": [["Sc", "4c", 0.0833, 0.25, 0.124], ["Zr", "4c", 0.0831, 0.25, 0.6264]], "relaxed_in": "r²SCAN", "starting_structure": "a calculated one from the Open Quantum Materials Database"}, "ground_state": {"method": "r²SCAN", "program": "dft", "energy_above_hull_meV_per_atom": 16, "magnetic_order": "none"}, "notes_on_the_results": {"notes": ["The plasma frequency is 3.23 eV along b, 2.61 along a and 2.13 along c, with a root mean square of 2.69. On their own k-mesh, these sums have 1.05 states per eV and atom at the Fermi level.", "The resistivity times λ is 13.8 × 10⁻¹⁶ Ω m² along b, 20.5 along a and 26.5 along c, with a harmonic mean of 18.9."]}, "run_times": {"this_property": ["r²SCAN single point with band energies (8 atoms, 240 k-points, bands at 84 k-points): 21 s on 4 vCPUs (AMD EPYC).", "r²SCAN single point with band energies, 6 runs (8 atoms, 240 k-points): from 10 s (bands at 180 k-points) to 30 s (bands at 1,224 k-points) on 16 vCPUs (AMD EPYC), summing to 98 s.", "BoltzTraP2, band interpolation and Boltzmann transport, 4 runs (8 atoms, 12 bands): from 3 s (84 irreducible k-points) to 8 s (1,224 irreducible k-points) on 4 vCPUs (AMD EPYC), summing to 19 s.", "BoltzTraP2, band interpolation and Boltzmann transport (8 atoms, 12 bands, 3,276 irreducible k-points): 35 s on 32 vCPUs (AMD EPYC).", "r²SCAN single point with band energies, 3 runs (8 atoms, 240 k-points): from 18 s (bands at 320 k-points) to 32 s (bands at 1,638 k-points) on 16 vCPUs, summing to 79 s.", "Together these used 69 vCPU-minutes."]}}